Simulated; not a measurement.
{"formula": "WMoCr4", "space_group": "F-43m", "property": "Bader charges", "method": {"name": "r²SCAN, with Bader's analysis of the density", "program": "our DFT code", "known_error": "In our tests on over 100 crystals, our DFT code's and VASP's mean charges of an element differed by 0.01 e in the median, and by about 0.3 e at most, in perchlorates, where our DFT code's match a calculation with all the electrons."}, "notes": ["A Bader charge is not an oxidation state: in a salt it's usually smaller, and in an alloy it also counts how the atoms share the space.", "Our own script averages the atoms' charges, and gives any maximum of the density on a bond between two like atoms of a non-metal or metalloid to those atoms.", "Electrons between the atoms, as in an electride, count as an atom's unless the density has a maximum there.", "The values leave out spin–orbit coupling.", "The remaining notes are on the crystal's structure and ground state.", "r²SCAN puts the magnetic metals Cr, Fe and Co too low in energy beside many of their compounds, so one that has been made can seem unstable, most of all where that element is among its competing phases."], "structure": {"cell": {"a": 6.767}, "sites": [["W", "4a", 0, 0, 0], ["Mo", "4c", 0.25, 0.25, 0.25], ["Cr", "16e", 0.6251, 0.6251, 0.6251]], "relaxed_in": "r²SCAN", "starting_structure": "a calculated one from the Alexandria database"}, "values": {"mean_charges_e": {"W": -0.15, "Mo": 0.17, "Cr": 0.0}, "mean_basin_volumes_Å3": {"W": 17.3, "Mo": 15.4, "Cr": 11.2}}, "ground_state": {"method": "r²SCAN", "program": "our DFT code", "energy_above_hull_meV_per_atom": 289, "magnetic_order": "none"}, "run_times": {"this_property": ["Our DFT code, r²SCAN single point with Bader charges (6 atoms, 11×11×11 k-mesh): 29 s on 4 vCPUs (Intel Xeon)."]}}